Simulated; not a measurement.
{"formula": "Bi12GeO20", "space_group": "I23", "property": "the gap and the moments in HISS, a hybrid with two range separations", "method": {"name": "a middle-range hybrid, starting from the crystal as relaxed in r²SCAN", "program": "dft", "run_in": "HISS", "in_general": "HISS has exact exchange only at middle range (Lucero et al., 2012). Spin–orbit coupling and zero-point motion are left out. Allowing for those, in our tests it usually beat HSE06 in main-group semiconductors above 1.5 eV (tetrahedral ones mostly within 0.3), copper and silver halides, and wide-gap ionic crystals, though there it stays too narrow. Narrower gaps were too wide, and transition-metal oxides' by up to 3 eV. The DFT code gives the levels and the moments, and our own scripts find the band edges among them.", "caveats": ["Spin–orbit coupling, which is left out, may narrow this gap. In our tests on 266 insulators with bismuth, pooled over methods from PBE and r²SCAN to hybrids and G₀W₀, it took 0.45 eV off the gap in the median, and up to 1.7.", "The authors of HISS fitted its three parameters partly to the band gaps of a small set of solids, and this crystal may have been among them."]}, "notes": ["The DFT code calculated the crystal as relaxed in r²SCAN, with no atom moved, in HISS, which has exact exchange only at middle range, on PBE: at most 36%, where two electrons are 0.8 Å apart, and none where they meet or are far apart."], "values": {"band_gap_by_HISS_in_eV": 4.15, "excess_of_the_least_direct_gap_over_the_band_gap_by_HISS_in_eV": 0.36}, "structure": {"cell": {"a": 10.191}, "sites": [["Bi", "24f", 0.0165, 0.1762, 0.6813], ["Ge", "2a", 0, 0, 0], ["O", "8c", 0.1003, 0.1003, 0.1003], ["O", "8c", 0.3049, 0.3049, 0.3049], ["O", "24f", 0.0127, 0.3663, 0.2515]], "relaxed_in": "r²SCAN", "starting_structure": "a measured one from the Crystallography Open Database"}, "notes_on_the_results": {"notes": ["Band gap (HISS): 4.15 eV, indirect, from Γ to H. The least direct gap is 4.52 eV, at a point near k = (0.6, 0, 0). Spin–orbit coupling, which is left out, may narrow this gap. In our tests on 266 insulators with bismuth, pooled over methods from PBE and r²SCAN to hybrids and G₀W₀, it took 0.45 eV off the gap in the median, and up to 1.7. r²SCAN's own gap is 2.94 eV, and its least direct gap is 3.28 eV. Here k is in the reciprocal axes of the conventional cell."]}, "run_times": {"this_calculation": ["HISS single point with band energies (33 atoms, 3×3×3 k-mesh, bands at 4 k-points): 3.4 min on 16 vCPUs (AMD EPYC)."]}}